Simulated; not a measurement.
{"material": "amorphous Nb₂₆Pb₁₆Te₅₈ oxide", "nominal_atomic_percent": {"Nb": 8.75, "O": 66.33, "Pb": 5.39, "Te": 19.53}, "how_its_cells_were_made": "The learned potential PET-MAD-S 1.6 cooled 6 melts of about 99 atoms (starting temperature 3200 to 3500 K) at 70 to 78 K/ps, with its pressure corrected to DFT's, to 45% of their starting temperature, and then to 300 K in a few ps. VASP, in r²SCAN+rVV10 without spin, then relaxed each glass's atoms and volume at 0 K. Springs kept the hot anions from pairing. So fast a quench leaves more disorder than a real glass has, and the composition may really crystallise or unmix.", "cell": "Number 3 of 6. One cell's values scatter about the glass's.", "atoms_in_the_cell": {"Nb": 8, "O": 65, "Pb": 5, "Te": 20}, "structure": {"method": "A learned potential's quench, last relaxed in r²SCAN+rVV10 by our DFT code.", "cubic_cell_side_angstrom": 11.642, "positions_angstrom": {"Nb": [[4.43, 8.33, 5.28], [5.17, 3.94, 11.0], [3.38, 11.46, 4.98], [7.11, 10.37, 1.3], [4.76, 2.44, 8.32], [7.73, 4.06, 8.04], [9.61, 4.59, 5.45], [9.91, 3.48, 10.21]], "O": [[9.75, 3.47, 3.89], [3.79, 9.85, 10.45], [1.18, 4.36, 1.14], [8.19, 0.11, 0.7], [6.9, 9.86, 10.47], [10.4, 6.4, 4.9], [1.27, 10.9, 10.15], [7.72, 5.72, 4.54], [1.67, 5.84, 3.38], [10.07, 8.17, 10.82], [3.31, 7.8, 0.15], [0.3, 6.96, 1.01], [1.54, 6.26, 7.76], [10.48, 4.81, 11.54], [6.47, 3.27, 9.44], [5.56, 10.51, 5.69], [8.92, 4.98, 9.4], [3.44, 11.09, 6.89], [0.13, 3.51, 9.42], [6.48, 5.87, 8.67], [3.34, 3.52, 2.89], [5.52, 11.59, 0.73], [11.05, 4.06, 6.28], [8.88, 2.66, 8.76], [0.57, 0.91, 8.3], [4.18, 0.25, 3.21], [6.22, 2.7, 0.48], [0.93, 8.01, 5.28], [3.4, 9.53, 4.31], [3.33, 1.77, 5.21], [4.49, 1.89, 10.03], [7.4, 10.47, 7.68], [8.44, 8.31, 5.6], [7.07, 10.57, 3.09], [4.81, 8.47, 7.08], [2.84, 10.64, 1.2], [8.45, 9.01, 1.2], [1.23, 1.26, 0.49], [6.0, 7.85, 4.48], [4.12, 4.39, 9.22], [8.63, 5.76, 6.97], [10.8, 10.11, 8.09], [10.53, 2.13, 1.86], [8.71, 2.74, 11.46], [5.6, 0.94, 7.54], [3.35, 6.76, 5.31], [10.5, 9.42, 4.56], [0.83, 2.62, 4.06], [10.89, 1.59, 10.63], [3.55, 3.83, 0.28], [2.67, 4.26, 5.69], [11.64, 0.12, 2.76], [8.24, 8.08, 8.69], [8.26, 3.41, 6.35], [6.18, 2.77, 3.16], [7.96, 4.63, 1.69], [5.09, 5.44, 3.03], [5.64, 8.91, 1.03], [5.69, 5.54, 11.51], [1.56, 8.37, 9.62], [9.55, 6.78, 1.68], [3.82, 6.92, 9.23], [1.59, 11.32, 4.9], [2.97, 2.5, 7.73], [5.74, 3.87, 7.19]], "Pb": [[7.93, 10.65, 5.17], [8.12, 6.74, 10.55], [7.03, 6.62, 2.41], [0.95, 9.6, 3.44], [7.16, 1.11, 10.48]], "Te": [[0.89, 10.62, 8.24], [7.31, 6.85, 6.0], [1.85, 2.62, 6.06], [2.84, 5.03, 1.75], [1.94, 6.5, 9.51], [4.77, 5.67, 7.94], [10.85, 1.77, 3.79], [11.19, 0.56, 0.89], [8.38, 9.84, 9.23], [1.55, 6.03, 5.26], [5.0, 8.39, 10.99], [1.07, 1.91, 9.95], [3.88, 0.57, 1.38], [7.71, 2.83, 1.75], [4.91, 3.87, 4.01], [10.31, 8.38, 1.0], [11.1, 5.35, 1.61], [5.25, 10.6, 7.61], [10.63, 8.07, 5.85], [2.09, 9.4, 11.35]]}}, "density": {"method": "The volume that VASP's r²SCAN+rVV10 gave after the learned potential's quench.", "known_error": "It was 4% from the measured density (root mean square) in 45 oxide glasses and dense films.", "g_per_cm3": 5.65}, "thermal_conductivity": {"method": "Calculated by the harmonic theory of Allen and Feldman, in r²SCAN+rVV10 without spin, by our plane-wave PAW DFT code. That relaxed the cell's atoms again at its volume, to 0.003 eV/Å, and found its force constants by perturbation theory, at 500 eV and Γ. They were interpolated to 4×4×4 wavevectors, with the long-ranged forces of the Born charges. A mode's diffusivity sums its couplings to the others by the heat flux, and we gave that sum's delta function a Gaussian's standard deviation of 0.94 meV, which is four spacings of the lower half of the modes. The modes have Bose–Einstein statistics, and the structure is frozen at every temperature. Anharmonicity, the long free paths of sound waves, any electrons' heat and a film's interfaces are left out.", "known_error": "It usually reads low, and it failed its check on films. For about 55 bulk oxide glasses at room temperature, it gave a median 0.8 of the measured value, and 0.65 to 1.1 for eight in ten. About a quarter of those were measured as diffusivities, which we multiplied by our own heat capacities. For 19 oxide and nitride films the median was 0.8 too, but that range was 0.5 to 1.6, and it predicted the changes between one laboratory's films no better than assuming none. In–Zn and In–Ga–Zn oxides read 0.45 to 0.75, and no oxide of Hf or Zr could be checked. Other temperatures are nearly unchecked, and the cold values can be much lower still, as Si₃N₄'s was at 100 K.", "at_300_k_w_per_m_k": 0.449, "along_x_y_and_z_at_300_k_w_per_m_k": [0.476, 0.435, 0.438], "by_temperature_w_per_m_k": {"100 K": 0.256, "150 K": 0.329, "200 K": 0.382, "250 K": 0.421, "300 K": 0.449, "400 K": 0.485, "500 K": 0.506, "600 K": 0.519}}, "dielectric_response": {"method": "Perturbation theory in r²SCAN+rVV10 by our DFT code, on a shifted 2×2×2 mesh, with the ions' part from the harmonic modes at Γ. One soft mode can dominate that part in a cell.", "known_error": "These weren't themselves checked against measurements. In 356 oxide cells both constants were a median 2% above those of a method in VASP, whose static constant erred by about 25% against measured oxides. That one was 1.6 to 1.8 times too high for five of nine films with much La or Zr, and only 0.4 to 0.6 of the four highest measured constants, those of Nb₂O₅, SrTa₂O₆, LaLuO₃ and a bismuth borate.", "electronic_dielectric_constant": 4.48, "static_dielectric_constant": 20.2, "mean_born_charges_e": {"Nb": 5.67, "O": -2.25, "Pb": 3.35, "Te": 4.19}}, "run_times": ["r²SCAN+rVV10 relaxation, perturbation theory with a field and Allen–Feldman sums in our DFT code (98 atoms): 724 s on 16 vCPUs (AMD EPYC)."]}